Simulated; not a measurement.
{"material": "amorphous Ti₃₃Bi₃₁Ta₂₄La₁₂ oxide", "family": "optical oxide films and glasses", "design": {"base": "Ti", "second": "Ta", "second_percent": 24, "third": "Bi", "third_percent": 31, "fourth": "La", "fourth_percent": 12}, "nominal_atomic_percent": {"Bi": 10.67, "La": 4.13, "O": 65.58, "Ta": 8.26, "Ti": 11.36}, "method": "One cell of this glass, which learned potentials quenched from the melt and DFT then relaxed. One cell's values scatter about the glass's. Springs kept the hot anions from pairing. So fast a quench leaves more disorder than a real glass has, and the composition may really crystallise or unmix. VASP then calculated the cells in r²SCAN+rVV10 at one k-point, without spin. A cell counts as relaxed if no force is over 0.15 eV/Å. A learned potential proposes how the ions follow a strain or a field, and directions in which it slides are pinned. That can leave one cell's modulus a fifth too high. The moduli are Voigt's averages, an upper bound. Neighbours are counted within 1.32 times the cation's usual distance to its three nearest anions, and their means are over the cations. The mean bond length averages each kind of bond's median. The formation energy is from the elements' crystals and molecules, whose runs had their own cutoff and k-meshes, with no correction. ε∞ and the Born charges are plain r²SCAN's. ε∞ and the Born charges are from our DFT code, by perturbation theory on a 3×3×3 mesh, and the ions' part of κ from its r²SCAN+rVV10 forces at one k-point. For the charges and the ions' part, our DFT code first relaxed each cell's atoms and volume again, in r²SCAN+rVV10. ε∞, the other values and any relaxed structure shown are of the cells as VASP had relaxed them. The spectrum is VASP's r²SCAN+U, with a U of 3 eV on La's 4f shell, in Dudarev's form. It is of independent electrons on a 2×2×2 mesh, with the empty bands raised by HSE06's shift from r²SCAN+U's levels. Tauc's line is fitted where α is 30,000 to 200,000 per cm, and no gap is given where it ends well below the cells' lowest transitions. The index is at 633 nm, from our DFT code's ε∞, with that spectrum's dispersion.", "check_against_measurements": {"summary": "Against measurements on dense films and bulk glasses of oxides and oxynitrides, this method's mean error, and its root-mean-square error in a change, were: density 1% low and 5% (45 cases); Young's modulus 18% low and 21% (29 cases); index 1% high and 3% (34 cases); dielectric constant κ 3% low and 37% (76 cases); Tauc gap 13% low and 23% (31 cases, and 1 with no value). Over amorphous materials of all sorts, they were 1% high and 2% for 50 bond lengths, and 1% high and 13% for 53 coordination numbers. No formation energy or thermal conductivity was compared. Those cases had ε∞, the Born charges and the forces from VASP, so the index and κ with our DFT code's haven't been compared with measurements. Those cases had no U on La, so the Tauc gap and the index with it haven't been compared with measurements.", "properties": {"density": {"bar": "met", "least_change_taken_as_resolved": "12%"}, "Young's modulus": {"bar": "missed, with an error in a change of 21% (23% among films), against a bar of 11% and 64% for predicting no change", "least_change_taken_as_resolved": "26%"}, "refractive index": {"bar": "missed, with an error in a change of 4.1% among films, against a bar of 3.5% and 19% for predicting no change", "least_change_taken_as_resolved": "7%"}, "dielectric constant κ": {"bar": "missed, with an error in a change of 37% (45% among films), against a bar of 15% and 90% for predicting no change", "least_change_taken_as_resolved": "57%"}, "Tauc gap": {"bar": "missed, with an error in a change of 23%, against a bar of 9% and 39% for predicting no change", "least_change_taken_as_resolved": "26%"}, "mean bond length": {"bar": "missed, with an error in a change of 2.7% among films, against a bar of 2% and 22% for predicting no change", "least_change_taken_as_resolved": "4%"}, "mean coordination number": {"bar": "missed, with an error in a change of 13% (15% among films), against a bar of 10% and 69% for predicting no change", "least_change_taken_as_resolved": "17%"}}}, "atoms_in_the_cell": {"Bi": 11, "La": 4, "O": 64, "Ta": 7, "Ti": 12}, "density_g_per_cm3": 7.052, "youngs_modulus_gpa": 99.206, "mean_coordination": 6.0, "mean_bond_length_angstrom": 2.172, "formation_energy_ev_per_atom": -2.784, "static_dielectric_constant": 32.13, "refractive_index": 2.352, "tauc_gap_ev": 3.717, "bulk_modulus_gpa": 88.396, "shear_modulus_gpa": 37.78, "electronic_dielectric_constant": 5.231, "hse06_gap_between_levels_at_gamma_ev": 3.917, "failures": [], "structure_from_the_learned_potential": {"cubic_cell_side_angstrom": 11.074, "positions_angstrom": {"Bi": [[0.352, 2.873, 6.309], [3.008, 0.382, 6.016], [0.451, 1.654, 2.884], [0.972, 8.869, 3.29], [1.781, 5.571, 8.429], [1.33, 5.558, 4.312], [6.628, 5.713, 7.809], [3.708, 1.492, 2.279], [6.353, 2.121, 7.791], [10.834, 8.745, 7.664], [8.193, 2.446, 0.513]], "La": [[6.643, 9.468, 6.305], [7.36, 6.25, 0.681], [3.34, 6.687, 0.914], [5.63, 6.09, 4.145]], "O": [[6.533, 9.377, 1.786], [8.564, 9.259, 4.724], [7.301, 0.034, 8.186], [5.284, 4.562, 6.061], [3.24, 4.456, 4.001], [8.193, 5.456, 9.46], [1.617, 2.938, 9.358], [1.261, 5.221, 0.29], [4.229, 10.894, 0.956], [2.082, 0.059, 10.002], [7.709, 0.013, 10.921], [8.395, 8.261, 10.781], [10.834, 4.833, 7.945], [9.89, 3.773, 10.669], [7.433, 3.075, 3.708], [0.007, 4.316, 2.981], [9.439, 7.49, 6.792], [4.189, 1.98, 6.877], [3.615, 4.777, 10.485], [7.994, 7.358, 3.138], [10.494, 0.578, 9.769], [1.452, 7.211, 7.076], [9.583, 0.134, 6.659], [6.078, 1.428, 1.773], [1.321, 0.909, 7.303], [5.66, 9.846, 10.069], [7.133, 0.752, 5.441], [2.434, 4.34, 6.761], [3.919, 7.106, 8.042], [8.229, 2.32, 9.205], [6.423, 4.017, 0.389], [6.667, 8.347, 8.404], [5.329, 6.397, 1.956], [3.318, 8.869, 2.106], [9.827, 2.226, 4.8], [0.976, 8.824, 0.627], [9.22, 9.763, 8.803], [5.588, 1.671, 9.95], [4.893, 11.06, 3.683], [3.66, 2.563, 0.408], [2.035, 9.199, 5.324], [3.37, 8.619, 10.415], [3.611, 6.832, 5.15], [9.613, 2.17, 2.183], [10.957, 7.669, 9.489], [7.125, 7.002, 5.764], [1.8, 0.118, 1.842], [8.046, 4.102, 7.251], [10.305, 2.276, 8.01], [4.322, 9.437, 6.945], [8.024, 0.14, 3.199], [0.948, 2.844, 1.036], [10.722, 10.88, 4.038], [2.209, 2.119, 4.984], [1.796, 6.808, 2.789], [5.48, 6.896, 10.311], [5.56, 3.983, 8.75], [10.124, 6.448, 0.827], [9.735, 9.167, 1.789], [9.105, 5.228, 4.667], [5.503, 8.556, 4.207], [4.962, 2.441, 4.323], [10.733, 7.496, 4.351], [8.738, 4.539, 1.856]], "Ta": [[8.192, 9.291, 2.763], [3.804, 3.53, 5.609], [8.956, 7.098, 4.978], [6.49, 1.451, 3.772], [9.272, 4.054, 8.726], [3.119, 8.017, 6.407], [2.455, 9.989, 0.389]], "Ti": [[5.899, 0.264, 0.035], [9.124, 0.632, 8.42], [7.597, 9.513, 9.662], [9.251, 0.374, 4.89], [2.151, 3.551, 10.971], [4.89, 8.166, 9.29], [10.748, 4.614, 1.066], [10.304, 8.045, 0.077], [5.053, 3.543, 10.456], [0.94, 1.223, 9.104], [9.136, 3.77, 3.462], [4.942, 9.44, 2.793]]}}, "structure_relaxed_by_dft": {"cubic_cell_side_angstrom": 11.043, "positions_angstrom": {"Bi": [[0.367, 2.877, 6.321], [2.99, 0.342, 6.128], [0.48, 1.649, 2.928], [0.964, 8.864, 3.211], [1.762, 5.576, 8.424], [1.354, 5.584, 4.3], [6.601, 5.703, 7.76], [3.709, 1.469, 2.312], [6.334, 2.137, 7.75], [10.811, 8.743, 7.613], [8.191, 2.427, 0.53]], "La": [[6.668, 9.407, 6.287], [7.335, 6.265, 0.68], [3.306, 6.707, 0.832], [5.583, 6.028, 4.104]], "O": [[6.519, 9.303, 1.78], [8.531, 9.248, 4.664], [7.318, 11.037, 8.174], [5.27, 4.52, 6.03], [3.236, 4.375, 3.958], [8.163, 5.47, 9.431], [1.615, 3.007, 9.327], [1.269, 5.216, 0.295], [4.195, 10.877, 0.904], [2.036, 0.114, 9.974], [7.675, 11.02, 10.91], [8.377, 8.231, 10.758], [10.782, 4.802, 7.882], [9.85, 3.772, 10.648], [7.396, 3.068, 3.695], [0.016, 4.319, 2.981], [9.325, 7.569, 6.758], [4.171, 2.002, 6.928], [3.615, 4.782, 10.427], [8.007, 7.345, 3.106], [10.41, 0.697, 9.879], [1.425, 7.196, 7.007], [9.576, 0.104, 6.681], [6.04, 1.414, 1.761], [1.284, 0.927, 7.344], [5.635, 9.828, 10.001], [7.158, 0.698, 5.402], [2.401, 4.315, 6.724], [3.849, 7.002, 8.008], [8.193, 2.311, 9.191], [6.425, 4.021, 0.381], [6.685, 8.317, 8.371], [5.279, 6.475, 1.944], [3.285, 8.865, 2.073], [9.799, 2.203, 4.806], [0.988, 8.77, 0.594], [9.281, 9.765, 8.888], [5.562, 1.671, 9.902], [4.916, 10.975, 3.632], [3.673, 2.598, 0.459], [2.07, 9.202, 5.315], [3.339, 8.635, 10.31], [3.533, 6.743, 5.095], [9.614, 2.205, 2.208], [10.954, 7.591, 9.42], [7.091, 6.951, 5.704], [1.769, 0.105, 1.837], [8.003, 4.054, 7.233], [10.286, 2.269, 8.03], [4.339, 9.329, 7.026], [8.036, 0.167, 3.131], [0.944, 2.83, 1.036], [10.705, 10.841, 4.033], [2.233, 2.044, 5.006], [1.78, 6.796, 2.713], [5.441, 6.916, 10.241], [5.548, 3.972, 8.718], [10.111, 6.431, 0.814], [9.783, 9.141, 1.776], [9.117, 5.2, 4.687], [5.404, 8.489, 4.263], [4.945, 2.366, 4.337], [10.729, 7.467, 4.361], [8.712, 4.535, 1.868]], "Ta": [[8.203, 9.296, 2.704], [3.774, 3.488, 5.597], [8.934, 7.078, 4.927], [6.487, 1.415, 3.74], [9.228, 4.052, 8.719], [3.109, 7.964, 6.366], [2.442, 9.993, 0.359]], "Ti": [[5.861, 0.266, 0.007], [9.109, 0.638, 8.461], [7.58, 9.491, 9.629], [9.237, 0.358, 4.919], [2.158, 3.564, 10.966], [4.846, 8.166, 9.189], [10.725, 4.606, 1.091], [10.286, 8.013, 0.029], [5.044, 3.547, 10.426], [0.878, 1.31, 9.139], [9.112, 3.75, 3.469], [4.928, 9.327, 2.788]]}}, "run_times": ["r²SCAN response to a field in our DFT code, 8 runs (96 to 102 atoms): 37 to 52 s each on one H100.", "r²SCAN+rVV10 relaxation in our DFT code, 4 runs (96 to 102 atoms): 82 to 164 s each on 8 vCPUs (AMD EPYC).", "r²SCAN+rVV10 force constants in our DFT code, along moves proposed by the learned potential PET-MAD-S 1.6, 4 runs (96 to 102 atoms): 156 to 355 s each on 8 vCPUs (AMD EPYC, Intel Xeon)."]}